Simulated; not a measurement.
{"formula": "Fr2NpS3", "space_group": "C2/c", "property": "magnetic ordering temperature, exchange couplings and magnons", "method": {"name": "r²SCAN linear response, with a classical Monte Carlo", "program": "The DFT code and UppASD 6.0.2", "known_error": "Our tests had too few crystals with such spins to give its error."}, "notes": ["These values belong to the calculated collinear order, which may well not be the real one, and another order would have others.", "The spins are turned slightly, with all the electrons free to relax, and the energy is mapped on E = −Σ J e·e over pairs of unit vectors, so a positive J favours parallel spins.", "The response is on a k-mesh of 36 points, with 252 empty bands and a smearing of 0.05 eV.", "The Curie–Weiss temperature is much rougher than an ordering temperature, and can have the wrong sign where couplings compete.", "With the same couplings, quantum spins S would have mean-field and Curie–Weiss temperatures (S + 1)/S times as large as these classical ones.", "The remaining notes are on the crystal's structure and ground state.", "Nearly all the compounds of Fr from which the hull is built are copies of like elements' compounds, so a missing competing phase is likelier than usual.", "A partly filled 5f shell has several states in r²SCAN, and a calculation can end in one that is up to 0.1 eV per atom above the lowest, with another gap and another ranking of the magnetic orders. An order of the 5f electrons can distort a crystal far more here than it really does: in our tests it strained a cubic one by 3.5%.", "The ground state's moments on neptunium are the spins alone, without the orbital moments that spin–orbit coupling brings. The real moments on neptunium, and their order, may be quite different, or they may vanish.", "r²SCAN puts the filled 5f levels of neptunium too high and the empty ones too low, so the real gap may be much wider than r²SCAN's.", "r²SCAN+rVV10 can choose the wrong magnetic order, or give one to a crystal that really has none."], "caution": "Some of these results are doubtful; see the notes after them.", "structure": {"cell": {"a": 13.064, "b": 9.413, "c": 7.292, "beta": 92.27}, "sites": [["Fr", "8f", 0.157, 0.1573, 0.2237], ["Np", "4e", 0, 0.5852, 0.25], ["S", "4e", 0, 0.8517, 0.25], ["S", "8f", 0.1337, 0.4769, 0.4968]], "relaxed_in": "r²SCAN+rVV10", "starting_structure": "a guess, made by putting other elements into another crystal's structure, with its cell estimated from like compounds, by learned potentials and a fit to DFT's volumes"}, "values": {"curie_temperature_K": null}, "ground_state": {"method": "r²SCAN+rVV10", "program": "dft", "energy_above_hull_meV_per_atom": 0, "magnetic_order": "ferromagnetic", "kind_of_order_is_decided_in_this_method": false}, "notes_on_the_results": {"notes": ["Because of the f moments of Np, none of the figures below is given as a value.", "In this calculation it is an insulator. Its spins are Np 3.00 μB, with what they induce around them. Spin–orbit coupling is left out, and the functional describes the f moments of Np badly, so what follows may be far from the truth.", "The chief couplings in meV, each with the first atom's number of such neighbours: Np–Np +15.9 (2 at 3.98 Å), +0.7 (2 at 7.29 Å), −0.02 (2 at 8.62 Å), +0.03 (2 at 9.88 Å).", "All of one atom's couplings add up to: Np +33.4 meV. The model fades them out between 7 and 14 Å, and each sum is of the faded ones, though the chief couplings are given whole.", "Cooled in UppASD, the model ends in a spiral or canted state, 0.02 meV per spin below this order. That gain is 0.1% of the cooled state's energy. In that state the Np–Np pairs at 8.62 Å that are parallel in this order have a mean cosine of −0.71, and the Np–Np pairs at 9.88 Å that are parallel in this order have a mean cosine of +0.35.", "In a classical Monte Carlo (UppASD) the cooled state orders at 9.0 K, against 129 K in mean field. That state isn't the collinear order that was calculated. Its couplings of over a twentieth of the strongest join the spins only into chains. The Monte Carlo's figure then rests on what little holds the order together, and on the shape of the sample that was simulated, so it isn't given as a value. Whether and where the real crystal orders would also depend on quantum fluctuations and on the anisotropy, which is left out. The Curie–Weiss temperature is +129 K for these classical spins.", "The remaining notes are on the crystal's structure and ground state.", "The crystal's relaxation began in space group Cmcm with 12 atoms in the primitive cell, and didn't keep that symmetry.", "The magnetic order is undecided, since an order that lay near or below parallel spins in rougher runs has no final run on this structure.", "The gap depends on the magnetic order: on the k-points of the final runs in r²SCAN+rVV10, an order with opposed spins at +9.5 meV per Np has a gap about 0.4 eV wider than the given order's."]}, "run_times": {"this_property": ["r²SCAN single point (24 atoms, 24 k-points, spin-polarised, light settings): 1.8 min on 16 vCPUs (Intel Xeon).", "r²SCAN single point with exchange couplings (24 atoms, 36 k-points, spin-polarised): 14 min on 32 vCPUs (Intel Xeon).", "UppASD, classical Heisenberg Monte Carlo temperature scan with the model's ground state and spin waves (4 spins and 96 couplings per cell, supercells of some thousands of spins): 86 s on 16 vCPUs (AMD EPYC).", "Together these used 8.2 vCPU-hours."]}}